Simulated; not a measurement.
{"formula": "MoN2", "space_group": "P6_3/mmc", "property": "point defect", "of": {"defect": "Mo vacancy"}, "method": {"name": "r²SCAN supercell at one k-point, searched from several starting structures in PBEsol, corrected for its size, and set against HSE06's band edges", "program": "VASP 6.6.1, with our DFT code for the band edges and the permittivity, and pydefect 0.10.1 for the correction"}, "notes": ["Charges from +2 to −6 were calculated, in a supercell of 72 atoms whose images lie 9.7 Å apart. There, at one mean-value k-point, away from Γ, VASP relaxed 48 defect structures with PBEsol, and then, with r²SCAN, the best at each charge that the defect held. A relaxation stops, often at its first step in the second functional, once it is predicted to gain under 4 meV more in the first or 8 meV in the second, and that gain is counted. One that runs out of steps may have up to 50 meV left. The size correction (after Kumagai and Oba) uses a static permittivity of 13.0 to 17.4 by axis.", "The remaining notes are on the crystal's structure and ground state.", "The gap in r²SCAN is typically 20 to 30% too narrow, by our tests."], "caution": "Some of these results are doubtful; see the notes after them.", "values": {"host_band_gap_eV": 1.58, "stable_charges": [0, -1, -2, -3, -4], "further_charges_may_be_stable": true, "transition_levels": [{"charges": "0/-1", "above_valence_band_eV": null, "below_conduction_band_eV": null}, {"charges": "-1/-2", "above_valence_band_eV": 0.82, "below_conduction_band_eV": 0.76}, {"charges": "-2/-3", "above_valence_band_eV": 1.15, "below_conduction_band_eV": 0.43}, {"charges": "-3/-4", "above_valence_band_eV": 1.46, "below_conduction_band_eV": 0.12}], "formation_energy_with_fermi_level_at_valence_band_top_eV": {"0": null, "-1": 5.88, "-2": 6.71, "-3": 7.86, "-4": 9.32, "-5": 11.77}, "formation_energy_with_fermi_level_in_mid_gap_eV": 5.09, "growth_for_these_energies": {"chemical_potentials_from_elements_at_0_K_eV": {"Mo": -1.31}, "in_equilibrium_with": ["the phases into which the crystal would decompose, in its place", "solid Mo₅N₆ (structure by analogy)"]}, "unpaired_electrons": {"0": 0, "-1": 1, "-2": null, "-3": 1, "-4": 0}, "capture_of_a_carrier": {"charge_before": -2, "captures": "hole", "zero_phonon_line_eV": 0.82, "relaxation_energy_eV": 0.06, "mean_phonon_energy_meV": null, "huang_rhys_factor": null, "classical_barrier_to_nonradiative_capture_eV": null, "emission_peak_if_radiative_eV": 0.76, "emission_width_at_300_K_eV": 0.13}}, "structure": {"cell": {"a": 2.912, "c": 7.715}, "sites": [["Mo", "2c", "1/3", "2/3", 0.25], ["N", "4e", 0, 0, 0.0893]], "relaxed_in": "r²SCAN", "starting_structure": "a calculated one from the Open Quantum Materials Database"}, "ground_state": {"method": "r²SCAN", "program": "our DFT code", "energy_above_hull_meV_per_atom": 32, "magnetic_order": "none"}, "notes_on_the_results": {"notes": ["Aligned by the mean electrostatic potential, HSE06's valence-band top lies 0.30 eV below r²SCAN's, and its conduction-band bottom 0.06 eV above r²SCAN's, whose gap is 1.23 eV with the supercell's settings. Unless it is said below, a deep level stays put while those edges move, so its depth changes by that edge's shift.", "It isn't clear whether one of its orbitals shifts with a band edge from r²SCAN to HSE06, which leaves its donor level and its acceptor level unsettled.", "At a charge of −4, its 6 nearest N (at first 2.09 Å away) move about 0.05 Å outwards. At a charge of −3, with one unpaired electron and 55% of the atoms' spin on four Mo and one N, its 6 nearest N (at first 2.09 Å away) move about 0.1 Å outwards. At a charge of −2, its 6 nearest N (at first 2.09 Å away) move about 0.1 Å outwards. At a charge of −1, with one unpaired electron and 43% of the atoms' spin on three Mo, its 6 nearest N (at first 2.09 Å away) move about 0.1 Å outwards. At a charge of 0, its 6 nearest N (at first 2.09 Å away) move about 0.1 Å outwards.", "By these energies the crystal can't form from N₂ at 1000 K and 1 bar (−1.03 eV for N), so, of the growths that its competing phases allow, the one that needs the least of that gas is taken, whether or not it is the best. These energies put the crystal 27 meV per atom above its competing phases of other formulas, which is within the functional's error, so it is taken as level with them, which narrows the chemical potentials' range or fixes them.", "At a charge of −2 the defect can capture a hole from the valence-band top, which frees 0.82 eV. The atoms then move, by 0.5 amu^½ Å in mass-weighted distance, and give 0.06 eV to phonons, so the emission peaks at 0.76 eV. They relax too little within the cell for the phonons' energy to be told from noise, but by a classical estimate the band is 0.13 eV wide at half its height at 300 K. As it came, that energy is 65 meV, for a Huang–Rhys factor of 1.0, which is only for information. The two states' parabolas cross 2.3 eV up, which is the classical barrier to capture without light. Any error in HSE06's gap passes into these energies. With so little relaxation the barrier can't be told from noise either. In our tests in GaN, this method's emission peaks were 0.15 to 0.9 eV too low.", "At the higher charges, the vacancy's holes can bond the anions around it in many ways. So further starting structures brought those anions together, or moved one towards the empty site. The most promising new structures, if any, were also relaxed in r²SCAN, and count where it finds them clearly lower. A still lower one isn't ruled out. The spin isn't settled, since with two unpaired electrons the charge of −2 lies only about 0.02 eV higher than with none. That near the conduction-band bottom, and at so high a charge, (−3/−4) may not lie in the gap at all, given the error of the correction for the cell's size.", "These numbers aren't settled, and are only for information. With the Fermi level at the valence-band top, the formation energy came out at 5.34 eV at a charge of 0. Counted from the valence-band top, the runs put the level (0/−1) at 0.54 eV.", "With the Fermi level at the valence-band top, the formation energy is 8.84 eV at a charge of +2, 8.31 eV at +1 and 14.41 eV at −6. By these runs those charges are never stable, and in a larger cell the defect may not keep them.", "At a charge of −5, where it isn't stable, the last carriers may be the band's own, which only so small a cell holds near the defect. The size correction reaches 4.7 eV, so the energy at a charge of −3, −4 and −5 is less sure. Each charge's spin was chosen at a k-point that splits degenerate levels, and in PBEsol unless another came close there, so a higher one may be the true one."], "on_the_method": {"known_error": "This sort of defect wasn't checked systematically, but donors' levels deeper than 0.1 eV were 0.4 eV from measured ones on average, and anion vacancies' 0.6 eV; formation energies were 0.5 eV off for Schottky and Frenkel pairs, nearly all in halides, and a like calculation of neutral oxygen vacancies was 0.8 eV off."}}, "run_times": {"this_property": ["Our DFT code, r²SCAN single point (6 atoms, 192 k-points): 5 s on 4 vCPUs (AMD EPYC).", "Our DFT code, HSE06 single point (6 atoms, 324 k-points): 10 s on 16 vCPUs (AMD EPYC).", "Our DFT code, r²SCAN single point with band energies (6 atoms, 400 k-points, bands at 4 k-points): 5 s on 4 vCPUs (AMD EPYC).", "Our DFT code, r²SCAN DFPT Γ-point phonons, permittivity and Born charges with their ground state (6 atoms, 484 k-points, further k-points of its own for the field's response): 13 s on 16 vCPUs (AMD EPYC).", "pydefect, finite-size charge corrections, 51 runs: 2 to 4 s each on 4 vCPUs, summing to 2.0 min.", "Its runs, timed or not, include those on the perfect crystal, and any on an element, but not those behind its hull of competing phases."]}}